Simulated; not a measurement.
{"formula": "Hf3Ni2RhGa3", "space_group": "P-62m", "property": "orbital make-up of the electronic states", "method": {"name": "r²SCAN, with Löwdin's projections of the states", "program": "our DFT code", "known_error": "In our tests on 61 crystals, our DFT code and VASP agreed within 0.05 eV on a centre and 1 point on a share nine times in ten, but another choice of orbitals often changes a share by 10 to 60% of itself, and typically moves a centre by 0.1 eV, or by 0.3 for an early metal's d and 0.7 for a metal's p."}, "notes": ["Our DFT code projects the states on free atoms' orbitals, made orthogonal by Löwdin's method, and our own script averages over energy, so counts and shares are approximate.", "A shell's centre is the mean energy of the middle 80% of its filled states, over all its element's atoms, and its marks are the means around their 10% and 90% points. Its count includes its share of the bonds, so a formally empty shell has one too.", "Energies are from the Fermi level, and states are counted down to −12 eV, or −17 for Hf 5d, Ga 4s and Ga 4p. A shell may have gaps between its marks, so its centre is a mean and needn't be a level. Weight in a distant band can pull a mark far out, and the centre too.", "Densities of states are of both spins, and are converged to about 5%, except beside narrow peaks and in dips. Those at the Fermi level are averaged over about 0.1 eV, so beside a steep edge they take in its tail.", "The rest of the states lies in shells that aren't named, such as most elements' outer s, or in no orbital, as between the atoms. Most metals' empty p shells aren't projected on, so their neighbours' counts and shares take in part of that weight.", "These states are calculated without spin–orbit coupling, which would split Hf 5d."], "structure": {"cell": {"a": 6.972, "c": 3.352}, "sites": [["Hf", "3f", 0.399, 0, 0], ["Ni", "2d", "1/3", "2/3", 0.5], ["Rh", "1a", 0, 0, 0], ["Ga", "3g", 0.7236, 0, 0.5]], "relaxed_in": "r²SCAN", "starting_structure": "a calculated one from the Open Quantum Materials Database"}, "values": {"filled_shells": {"Hf 5d": {"electrons_per_atom": 3.0, "centre_eV": -2.62, "lower_mark_eV": -6.1, "upper_mark_eV": -0.5}, "Ni 3d": {"electrons_per_atom": 8.8, "centre_eV": -2.39, "lower_mark_eV": -3.4, "upper_mark_eV": -1.3}, "Rh 4d": {"electrons_per_atom": 8.3, "centre_eV": -2.93, "lower_mark_eV": -4.8, "upper_mark_eV": -1.2}, "Ga 4s": {"electrons_per_atom": 1.1, "centre_eV": -7.18, "lower_mark_eV": -9.0, "upper_mark_eV": -3.1}, "Ga 4p": {"electrons_per_atom": 2.4, "centre_eV": -3.07, "lower_mark_eV": -6.4, "upper_mark_eV": -0.5}}, "states_at_the_fermi_level_per_eV_per_atom": 0.38, "mean_states_per_eV_per_atom_in_ranges_from_the_fermi_level": {"−1.5 to 0 eV": 0.67, "−0.3 to 0 eV": 0.64, "0 to 0.3 eV": 0.3, "0 to 1.5 eV": 0.4}, "shares_at_the_fermi_level_percent": {"Hf 5d": 42, "Ga 4p": 20, "Ni 3d": 16, "Rh 4d": 12, "Ga 4s": 1, "the rest": 9}, "states_at_the_fermi_level_per_eV_per_atom_of_its_element": {"Hf 5d": 0.49, "Ni 3d": 0.28, "Rh 4d": 0.4, "Ga 4s": 0.011, "Ga 4p": 0.23}}, "ground_state": {"method": "r²SCAN", "program": "our DFT code", "energy_above_hull_meV_per_atom": 22, "magnetic_order": "none"}, "notes_on_the_results": {"notes": ["Within 1.5 eV of the Fermi level the density of states, per eV and atom and averaged over about 0.1 eV, is highest (0.98) at the upper end of that range. Within 1.5 eV of the Fermi level it is lowest (0.22) at +1.00 eV."]}, "run_times": {"this_property": ["Our DFT code, r²SCAN single point with density of states (9 atoms, 396 k-points, 2,420-point k-mesh for the density of states): 21 s on 16 vCPUs (AMD EPYC)."]}}